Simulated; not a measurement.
{"formula": "BaPb2(CO3)2F2", "space_group": "R-3m", "property": "band gap under pressure", "method": {"name": "r²SCAN+rVV10, from cells of slightly less and more volume with the shape and atoms relaxed, at 0 K", "program": "dft", "known_error": "In our tests of r²SCAN on nine mostly stiff crystals without moments, the gap's dE/d ln V was on average 1.0 eV from the measured one and its dE/dP 7 meV per GPa, though a soft crystal's error per GPa can be many times that."}, "notes": ["Its molecules, chains or layers are only weakly bound to one another, so the modulus, and any slope per GPa, is rough.", "The slopes leave out spin–orbit coupling, which can change them.", "The remaining notes are on the crystal's structure and ground state.", "The gap in r²SCAN+rVV10 is typically 20 to 30% too narrow, by our tests.", "With spin–orbit coupling a gap in r²SCAN+rVV10 is usually too narrow, so it needn't be nearer the real one than the gap without."], "caution": "Some of these results are doubtful; see the notes after them.", "structure": {"cell": {"a": 5.149, "c": 23.158}, "sites": [["Ba", "3a", 0, 0, 0], ["Pb", "6c", 0, 0, 0.2149], ["C", "6c", 0, 0, 0.4299], ["O", "18h", 0.1442, 0.8558, 0.5691], ["F", "6c", 0, 0, 0.3106]], "relaxed_in": "r²SCAN+rVV10", "starting_structure": "a measured one from the Crystallography Open Database"}, "values": {"gap_slope_with_pressure_meV_per_GPa": -16.7, "gap_slope_with_log_volume_eV": 0.91, "least_direct_gap_slope_with_log_volume_eV": 1.2, "hydrostatic_bulk_modulus_GPa": 54.4}, "ground_state": {"method": "r²SCAN+rVV10", "program": "dft", "energy_above_hull_meV_per_atom": 0, "band_gap_eV": 4.69, "band_gap_with_spin_orbit_eV": 4.29, "magnetic_order": "none"}, "notes_on_the_results": {"notes": ["With 2% less and more volume (steps of 0.02 in ln V), and the shape and atoms relaxed, the pressure changes by +1.18 and −0.99 GPa, which is a bulk modulus of 54.4 GPa. Each 1% of volume changes a by 0.16% and c by 0.68%.", "The r²SCAN+rVV10 gap changes by −21 meV when squeezed and by +15 meV when stretched, so dE/d ln V is 0.91 eV and dE/dP is −16.7 meV per GPa.", "The least direct gap changes by −27 meV when squeezed and by +21 meV when stretched, so its dE/d ln V is 1.20 eV and its dE/dP is −22.1 meV per GPa.", "A slope of under 1 eV in the volume is within the method's error, so even its sign is unsure."]}, "run_times": {"this_property": ["r²SCAN+rVV10 relaxation in a fixed cell, 5 runs (13 atoms, 196 k-points): from 7 s (1 step) to 18 s (6 steps) on 16 vCPUs (AMD EPYC), summing to 50 s.", "r²SCAN+rVV10 single point with band energies, 3 runs (13 atoms, 49 k-points, bands at 29 k-points): 9 to 10 s each on 4 vCPUs (AMD EPYC), summing to 29 s.", "Together these used 15 vCPU-minutes."]}}